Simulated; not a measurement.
{"formula": "SrYb4Si5O17", "space_group": "P2_1/m", "property": "a calculation that gave no result", "of": {"calculation": "small strains"}, "method": {"name": "small strains, for the crystal as relaxed in r²SCAN", "program": "The DFT code for the ground state"}, "notes": ["The remaining notes are on the crystal's structure and ground state.", "r²SCAN binds trivalent Yb too weakly, by about 0.6 eV for each Yb atom beyond its usual error, and divalent YbCl₂ by 0.4, in our tests against measurement. It also puts Yb's filled 4f levels too high, which narrows the gap of a compound of divalent Yb or closes it.", "Beside the open 4f shell of trivalent Ce, Eu or Yb, the gap in r²SCAN usually opens at the 4f levels, and was 4 to 8 times too narrow in our tests on five oxides.", "With spin–orbit coupling a gap in r²SCAN is usually too narrow, so it needn't be nearer the real one than the gap without.", "r²SCAN can choose the wrong magnetic order, or give one to a crystal that really has none."], "caution": "The crystal's structure or ground state is in some doubt; see the notes after the results.", "structure": {"cell": {"a": 5.475, "b": 19.483, "c": 6.79, "beta": 106.48}, "sites": [["Sr", "2e", 0.2476, 0.25, 0.2725], ["Yb", "4f", 0.3009, 0.0398, 0.615], ["Yb", "4f", 0.35, 0.6587, 0.0259], ["Si", "2e", 0.0686, 0.25, 0.7669], ["Si", "4f", 0.1981, 0.0619, 0.0956], ["Si", "4f", 0.2301, 0.6354, 0.5034], ["O", "2a", 0, 0, 0], ["O", "2e", 0.3602, 0.25, 0.9129], ["O", "2e", 0.8694, 0.25, 0.9045], ["O", "4f", 0.0238, 0.1832, 0.6141], ["O", "4f", 0.0461, 0.131, 0.1177], ["O", "4f", 0.1027, 0.5621, 0.5297], ["O", "4f", 0.3701, 0.0744, 0.937], ["O", "4f", 0.3779, 0.034, 0.3143], ["O", "4f", 0.3768, 0.6734, 0.7142], ["O", "4f", 0.4137, 0.6291, 0.3521]], "relaxed_in": "r²SCAN", "starting_structure": "a calculated one from the Materials Project"}, "ground_state": {"method": "r²SCAN", "program": "dft", "energy_above_hull_meV_per_atom": 1, "magnetic_order": "antiferromagnetic", "kind_of_order_is_decided_in_this_method": false}, "notes_on_the_results": {"notes": ["A strained cell's electrons did not reach self-consistency.", "The remaining notes are on the crystal's structure and ground state.", "The magnetic order is undecided, since the lowest states are too close to rank with confidence.", "The ground state's band edges weren't searched for again with spin–orbit coupling, so its gap with that may be too wide."]}, "run_times": {"this_calculation": ["r²SCAN relaxation in a fixed cell for the elastic constants, with its SCF unconverged, 7 runs (54 atoms, 84 k-points, spin-polarised): 34 to 91 min each on 16 vCPUs (Intel Xeon), summing to 6.5 h.", "r²SCAN relaxation in a fixed cell for the elastic constants, with its SCF unconverged (54 atoms, 84 k-points, spin-polarised): 64 min on 32 vCPUs (Intel Xeon).", "r²SCAN relaxation in a fixed cell for the elastic constants (54 atoms, 84 k-points, spin-polarised, 7 steps): 1.8 h on 16 vCPUs (Intel Xeon).", "Together these used 168 vCPU-hours."]}}